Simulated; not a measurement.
{"formula": "CoRh2Al3", "space_group": "P4/mmm", "property": "phonon-limited electrical resistivity", "method": {"name": "An attempt at harmonic phonons and their coupling to each spin's electrons by linear response in PBEsol, without spin–orbit coupling, and then at the Boltzmann equation with the spins held as they came out, whose result our own script scales to the converged plasma energies", "program": "dft"}, "notes": ["Co and Rh are ordered here on sites with like surroundings, over which a real sample may mix them at random. The resistivity is the ordered model's. Scattering by disorder is left out, and can far outweigh the phonons', so the disordered alloy's may be many times higher.", "Magnons and disorder of the spins are left out. They add to the resistivity and mix the two spins' currents, the more so the nearer the ordering temperature is, which isn't calculated here.", "These numbers are for spins that are held in order, which can itself make directions differ. If the real crystal orders only below 300 K, or not at all, then at 300 K its current isn't polarised, and any disordered moments may scatter more than the phonons do.", "It's in PBEsol since we don't run r²SCAN's linear response on magnets.", "The remaining notes are on the crystal's structure and ground state.", "r²SCAN puts the magnetic metals Cr, Fe and Co too low in energy beside many of their compounds, so one that has been made can seem unstable, most of all where that element is among its competing phases.", "r²SCAN can give a metal moments that are too large, or that the real one lacks, and can choose the wrong order."], "caution": "Some of these results are doubtful; see the notes after them.", "values": {"resistivity_300K_microohm_cm": null}, "structure": {"cell": {"a": 2.945, "c": 8.734}, "sites": [["Co", "1a", 0, 0, 0], ["Rh", "2g", 0, 0, 0.3287], ["Al", "1d", 0.5, 0.5, 0.5], ["Al", "2h", 0.5, 0.5, 0.1546]], "relaxed_in": "r²SCAN", "starting_structure": "a calculated one from the Alexandria database"}, "ground_state": {"method": "r²SCAN", "program": "dft", "energy_above_hull_meV_per_atom": 3, "magnetic_order": "ferromagnetic", "kind_of_order_is_decided_in_this_method": false}, "notes_on_the_results": {"notes": ["No value is given. PBEsol loses or turns 58% of its moments, so the response would be of another state than the ground state's. Either state may be the real one.", "Its moments change by 100% with the smearing and k-points of the linear response, so they are too fragile for it. The run's numbers follow all the same. They may be far off.", "The DFT code relaxed the crystal again in PBEsol, starting from the ground state's magnetic order, where its volume is 0.8% smaller. The moments within its atoms' spheres are 60% below the ground state's, and its net moment is 0.24 μB per formula unit, against the ground state's 0.48. Linear response gave its harmonic phonons and their coupling to each spin's electrons, on a mesh that stands for a supercell 12 Å wide.", "With the spins held as they came out, the Boltzmann equation gives a perfect crystal 6.44 μΩ cm from phonons at 300 K, as the inverse of its mean conductivity. It is 6.27 in the plane of a and b, and 6.82 along c. The mean free path, weighted by the current, is 50.5 nm.", "Carriers, in PBEsol: those of each spin have a plasma energy of 2.81 eV and 0.19 states per eV per atom, with λ = 0.13 and λ_tr = 0.11. λ_tr counts each collision by how much it turns the current.", "The two spins conduct alike along every direction, so the current isn't polarised.", "By Drude's formula, the resistivity is scaled from the plasma energies on the Fermi surface's mesh to the converged ones. On half as many points along each axis of that mesh, it differs by up to 6%. For a spin that carries much of the current, the density of states on the mesh for the Fermi surface is 3% below the converged one, so λ is probably about as much too low. The phonons' own mesh wasn't refined. At q = (0, 0, 0.5), q = (0.5, 0, 0.5) and q = (0.5, 0.5, 0.5) in the reciprocal axes of the cell that is given, where a distortion would double the primitive cell, the phonons are merely interpolated, so an instability there could be missed.", "The remaining notes are on the crystal's structure and ground state.", "The magnetic order is undecided, since the lowest states are too close to rank with confidence."], "on_the_method": {"known_error": "It leaves out magnons and disorder of the spins, and in our tests it gave 0.24 to 0.79 times the measured resistivities of seven magnets that are ordered at 300 K, and Fe's current a polarisation of 21%, against 77% measured in a film (arXiv:2412.20531). Those runs had passed the checks that this one failed."}}, "run_times": {"this_property": ["PBEsol single point, 2 runs (6 atoms, spin-polarised): 7 s (128 k-points) and 17 s (1,152 k-points) on 4 vCPUs (Intel Xeon).", "PBEsol relaxation (6 atoms, 486 k-points, spin-polarised, 5 steps): 17 s on 4 vCPUs (Intel Xeon).", "PBEsol DFPT electron–phonon coupling with its ground state and Boltzmann resistivity (6 atoms, 432 k-points, 16-point q-mesh, 16,000-point fine k- and q-mesh, spin-polarised): 7.2 min on 60 vCPUs (AMD EPYC).", "Together these used 7.2 vCPU-hours."]}}